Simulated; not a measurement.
{"formula": "C15H12AuNO2", "space_group": "P-1", "property": "relaxed structure and formation energy", "method": {"name": "r²SCAN+rVV10", "program": "dft", "known_error": "On molecular and organic crystals with hydrogen in our tests, none with a Hubbard U, it put 14 formation energies 0.1 eV per atom below their measured enthalpies, and made volumes 5% too small, on average. Its competing phases and elements may have used any of our builds. Put on one zero, their energies agreed within 0.13 meV per atom in nine of ten, but about one magnetic run in fifty ended in another state."}, "notes": ["The values with spin–orbit coupling rest on a further run, with no atom moved. All the others leave it out.", "The hull is built from a list of measured and predicted phases of these elements, in the same method. Most of those were relaxed by a learned potential and then loosely by DFT, which in a few left the potential's cell as it was.", "In our tests the cohesive energies of 22 transition metals missed by 0.4 eV per atom on average, and a compound carries its elements' errors in proportion.", "The formation energy leaves out zero-point energy, which matters with so much hydrogen.", "The cohesive energy is relative to free atoms, and not to free molecules.", "An organic compound can lie far above the hull and still keep, since its bonds change only over high barriers.", "The groups are judged by their atoms' distances, and leave out bonds to metals.", "A label such as H1 counts that element's sites, in the structure's order.", "The formation energy is relative to N₂ molecules, H₂ molecules, fcc Au, graphite and O₂ molecules.", "Our list of phases has no other structure of this formula, so none was compared.", "In a crystal of molecules, the gap in r²SCAN+rVV10 was typically 35 to 45% narrower than by G₀W₀ in our tests."], "values": {"formation_energy_eV_per_atom": -0.045, "energy_above_hull_meV_per_atom": 263, "cohesive_energy_eV_per_atom": 5.14, "band_gap_eV": 2.57, "gap_is_direct": true, "least_direct_gap_eV": 2.57, "density_g_per_cm3": 2.29, "volume_Å3_per_atom": 10.19, "magnetic_order": "none", "formation_energy_with_spin_orbit_eV_per_atom": -0.045, "band_gap_with_spin_orbit_eV": 2.49, "least_direct_gap_with_spin_orbit_eV": 2.49, "covalent_groups_of_non_metals_per_formula_unit": {"C7H5N": 1, "C8H7O2": 1}, "dimensions_of_bonding": 0, "is_polar": false, "nearest_neighbours_Å": {"H–C": 1.08, "N–C": 1.16, "C–O": 1.22, "C–C": 1.38, "Au–C": 1.97}, "neighbours": {"N": "2 C at 1.16 and 1.37 Å (176° apart)", "H1, H2, H3, H4, H5, H6, H7, H8, H9, H10, H11 and H12": "1 C at 1.08 to 1.09 Å", "Au": "2 C at 1.97 and 2.02 Å (172° apart) [1 more C at 2.94 Å]", "C1, C3, C6, C7, C10, C11, C12, C14 and C15": "1 H at 1.08 to 1.09 Å and 2 C at 1.38 to 1.41 Å (C–C–C 119 to 122°)", "C2": "2 O at 1.22 and 1.34 Å (123° apart) and 1 C at 1.48 Å", "C4": "1 N at 1.37 Å and 2 C at 1.39 and 1.40 Å", "C5": "3 C (2 at 1.40 and 1 at 1.48 Å)", "C8": "1 N at 1.16 Å and 1 Au at 1.97 Å (N–C–Au 175°)", "C9": "3 H at 1.09 Å and 1 O at 1.44 Å", "C13": "2 C at 1.41 Å (117° apart) and 1 Au at 2.02 Å", "O1": "2 C at 1.34 and 1.44 Å (115° apart)", "O2": "1 C at 1.22 Å"}, "shortest_distances_of_other_pairs_Å": {"Au–Au": 3.21}, "lowest_mixture_of_other_formulas": [{"formula": "C", "share_of_atoms": 0.444}, {"formula": "NH3·H2O", "space_group": "Pbca", "share_of_atoms": 0.226, "formation_energy_eV_per_atom": -0.675}, {"formula": "CH4", "space_group": "I-43m", "share_of_atoms": 0.202, "formation_energy_eV_per_atom": -0.258, "structure_is_from": "the Materials Project"}, {"formula": "H2O", "space_group": "R-3", "share_of_atoms": 0.097, "formation_energy_eV_per_atom": -1.067, "structure_is_from": "the Materials Project"}, {"formula": "Au", "share_of_atoms": 0.032}], "energy_above_that_mixture_meV_per_atom": 263}, "structure": {"cell": {"a": 5.975, "b": 6.816, "c": 15.655, "alpha": 97.02, "beta": 92.99, "gamma": 89.79}, "sites": [["N", "2i", 0.063, 0.2657, 0.3949], ["H", "2i", 0.1179, 0.186, 0.7484], ["H", "2i", 0.0742, 0.7945, 0.3926], ["H", "2i", 0.1347, 0.323, 0.2368], ["H", "2i", 0.1368, 0.7594, 0.8893], ["H", "2i", 0.2185, 0.0746, 0.0041], ["H", "2i", 0.2292, 0.3343, 0.0384], ["H", "2i", 0.3414, 0.8744, 0.5958], ["H", "2i", 0.3489, 0.4516, 0.7344], ["H", "2i", 0.3896, 0.0416, 0.2787], ["H", "2i", 0.4518, 0.2192, 0.9788], ["H", "2i", 0.4612, 0.5763, 0.1257], ["H", "2i", 0.5067, 0.9031, 0.8672], ["Au", "2i", 0.4212, 0.3203, 0.5488], ["C", "2i", 0.029, 0.7385, 0.7556], ["C", "2i", 0.0555, 0.7192, 0.0931], ["C", "2i", 0.0508, 0.7561, 0.2552], ["C", "2i", 0.0903, 0.7718, 0.6737], ["C", "2i", 0.1591, 0.6981, 0.1792], ["C", "2i", 0.1616, 0.7443, 0.3348], ["C", "2i", 0.1806, 0.7851, 0.8252], ["C", "2i", 0.2012, 0.292, 0.4503], ["C", "2i", 0.2725, 0.218, 0.988], ["C", "2i", 0.2997, 0.8489, 0.6602], ["C", "2i", 0.3762, 0.6224, 0.1843], ["C", "2i", 0.3894, 0.864, 0.8126], ["C", "2i", 0.3822, 0.6726, 0.3416], ["C", "2i", 0.4488, 0.8951, 0.7306], ["C", "2i", 0.4829, 0.608, 0.2639], ["O", "2i", 0.1662, 0.2542, 0.9068], ["O", "2i", 0.1605, 0.7146, 0.0281]], "relaxed_in": "r²SCAN+rVV10", "before_relaxation": {"source": "a measured one from the Crystallography Open Database", "space_group": "P-1", "cell": {"a": 6.055, "b": 7.03, "c": 15.969, "alpha": 96.32, "beta": 93.98, "gamma": 90.28}, "sites": [["N", "2i", 0.0677, 0.27, 0.3934], ["H", "2i", 0.0857, 0.1926, 0.7494], ["H", "2i", 0.101, 0.7889, 0.3823], ["H", "2i", 0.111, 0.324, 0.2403], ["H", "2i", 0.1399, 0.7488, 0.877], ["H", "2i", 0.216, 0.1033, 0.006], ["H", "2i", 0.2367, 0.3305, 0.0284], ["H", "2i", 0.3286, 0.8743, 0.6084], ["H", "2i", 0.3742, 0.4429, 0.7322], ["H", "2i", 0.42, 0.0525, 0.2733], ["H", "2i", 0.4293, 0.2155, 0.982], ["H", "2i", 0.4511, 0.5904, 0.1363], ["H", "2i", 0.4845, 0.8873, 0.8595], ["Au", "2i", 0.4173, 0.3208, 0.549], ["C", "2i", 0.0294, 0.7315, 0.7534], ["C", "2i", 0.0599, 0.7255, 0.0942], ["C", "2i", 0.0612, 0.7605, 0.2538], ["C", "2i", 0.0875, 0.7701, 0.6751], ["C", "2i", 0.1662, 0.7036, 0.1794], ["C", "2i", 0.1733, 0.7478, 0.3326], ["C", "2i", 0.1774, 0.7746, 0.8225], ["C", "2i", 0.201, 0.2946, 0.4504], ["C", "2i", 0.2691, 0.2223, 0.9872], ["C", "2i", 0.2913, 0.8498, 0.663], ["C", "2i", 0.378, 0.6298, 0.1859], ["C", "2i", 0.3828, 0.8564, 0.8119], ["C", "2i", 0.388, 0.6767, 0.3407], ["C", "2i", 0.4393, 0.8928, 0.7332], ["C", "2i", 0.4835, 0.6134, 0.2649], ["O", "2i", 0.1588, 0.2486, 0.9059], ["O", "2i", 0.1596, 0.7178, 0.0305]]}}, "measured": ["Measured at 123 K: a = 6.055 Å, b = 7.030 Å, c = 15.969 Å, α = 96.32°, β = 93.98° and γ = 90.28° (Seki et al., Chem. Sci., 2015; COD 1518340). The relaxed volume is 6.2% smaller. In the measured cell, the relaxed fractional coordinates put every atom but H within 0.09 Å of its measured place, and every H within 0.24 Å. A measured place of H is often rough, above all where it was found with X-rays, which hardly see H and put it too near the atom that it is bonded to."], "notes_on_the_results": {"notes": ["DFT reaches this structure both by itself and after a learned potential has taken the relaxation's first steps. No distortion of lower symmetry was looked for, except any that an order of spins or orbitals brings, so the crystal may be unstable against one.", "Its volume ends 6% smaller than in the measured structure from which it began. The calculation leaves out thermal and zero-point expansion.", "The strongest bonds, judged by their lengths, form separate AuC₁₅O₂NH₁₂ groups, and the shortest contact between those is H–O at 2.23 Å. Between atoms other than H it is C–O at 3.20 Å.", "No moments survive from a start with parallel spins.", "The band gap is direct, at the zone-boundary point k = (0, 0, 0.5). The valence bands are as high at Γ, to within 0.01 eV. Here k is in the reciprocal axes of the conventional cell."]}, "run_times": {"relaxation_and_ground_state": ["The learned potential PET-MAD, first guess at the structure, which DFT may not use (62 atoms): 55 s on 4 vCPUs (AMD EPYC).", "r²SCAN+rVV10 single point, 3 runs (62 atoms): from 7 s (12 k-points) to 39 s (18 k-points, spin-polarised) on 16 vCPUs, summing to 58 s.", "r²SCAN+rVV10 relaxation, 5 runs (62 atoms): from 8 s (16 k-points, 2 steps) to 31 s (12 k-points, 7 steps) on 16 vCPUs, summing to 1.8 min.", "r²SCAN+rVV10 single point with band energies, 2 runs (62 atoms, 16 k-points): 15 s (bands at 14 k-points) and 24 s (bands at 70 k-points) on 16 vCPUs.", "r²SCAN+rVV10+SOC single point with band energies (62 atoms, 12 k-points, bands at 12 k-points): 47 s on 16 vCPUs (Intel Xeon).", "Together these used 70 vCPU-minutes."]}}